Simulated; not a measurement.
{"material": "amorphous Ge₂₅In₁₆Sb₁₁Se₄₈", "family": "infrared chalcogenide glasses", "design": {"base": "Se", "second": "Ge", "second_percent": 25, "third": "In", "third_percent": 16, "fourth": "Sb", "fourth_percent": 11}, "nominal_atomic_percent": {"Ge": 25.0, "In": 16.0, "Sb": 11.0, "Se": 48.0}, "method": "One cell of this glass, which learned potentials quenched from the melt and DFT then relaxed. One cell's values scatter about the glass's. The melts were cooled under a load, which was chosen to bring six trial glasses near their measured densities. So fast a quench leaves more disorder than a real glass has, and the composition may really crystallise or unmix. VASP then calculated the cells in r²SCAN+rVV10 at one k-point, without spin. A cell counts as relaxed if no force is over 0.15 eV/Å. A learned potential proposes how the ions follow a strain or a field, and directions in which it slides are pinned. That can leave one cell's modulus a fifth too high. The moduli are Voigt's averages, an upper bound. Neighbours are counted within 0.4 Å of the sum of their covalent radii but not across four-membered rings, and their means are over the atoms. The mean bond length averages each kind of bond's median. The formation energy is from the elements' crystals and molecules, whose runs had their own cutoff and k-meshes, with no correction. The electrons' responses are plain r²SCAN's. The spectrum is of independent electrons on a finer mesh, with the empty bands raised by HSE06's shift. Tauc's line is fitted where α is 100,000 to 400,000 per cm. The index is at 1550 nm, from that spectrum alone. The index leaves out the defects' absorption, below the Tauc gap or under 0.25 eV in r²SCAN. A nearly gapless cell's index can be a fifth from the others'.", "check_against_measurements": {"summary": "Against measurements on chalcogenide films and glasses, this method's mean error, and its root-mean-square error in a change, were: density 3% low and 4% (32 cases, and 1 with no value); Young's modulus 14% low and 20% (32 cases); index 7% high and 11% (18 cases); dielectric constant κ 4% high and 24% (8 cases, and 2 with no value); Tauc gap 22% low and 29% (27 cases). Over amorphous materials of all sorts, they were 1% high and 2% for 50 bond lengths, and 1% high and 13% for 53 coordination numbers. Between like materials the Tauc gap did no better than predicting no change. There were too few cases to judge dielectric constant κ. No formation energy or thermal conductivity was compared.", "properties": {"density": {"bar": "met", "least_change_taken_as_resolved": "10%"}, "Young's modulus": {"bar": "missed, with an error in a change of 20%, against a bar of 13% and 44% for predicting no change", "least_change_taken_as_resolved": "22%"}, "refractive index": {"bar": "missed, with an error in a change of 11%, against a bar of 3.5% and 22% for predicting no change", "least_change_taken_as_resolved": "13%"}, "mean bond length": {"bar": "missed, with an error in a change of 2.7% among films, against a bar of 2% and 22% for predicting no change", "least_change_taken_as_resolved": "4%"}, "mean coordination number": {"bar": "missed, with an error in a change of 13% (15% among films), against a bar of 10% and 69% for predicting no change", "least_change_taken_as_resolved": "17%"}}, "failed": {"Tauc gap, between like materials": "an error in a change of 29%, against a bar of 9% and 24% for predicting no change"}}, "atoms_in_the_cell": {"Ge": 26, "In": 17, "Sb": 11, "Se": 50}, "density_g_per_cm3": 5.301, "youngs_modulus_gpa": 34.715, "mean_coordination": 3.346, "mean_bond_length_angstrom": 2.639, "formation_energy_ev_per_atom": -0.262, "bulk_modulus_gpa": 27.428, "shear_modulus_gpa": 13.465, "failures": [], "structure_from_the_learned_potential": {"cubic_cell_side_angstrom": 14.14, "positions_angstrom": {"Ge": [[7.839, 9.185, 3.393], [13.783, 6.222, 11.192], [12.766, 11.352, 4.789], [7.86, 2.687, 6.179], [3.808, 2.409, 3.971], [6.933, 6.867, 6.233], [0.762, 3.181, 5.395], [2.182, 0.754, 9.413], [13.076, 12.22, 11.979], [1.953, 12.381, 9.63], [3.346, 2.642, 10.762], [0.415, 6.684, 4.628], [11.702, 1.392, 5.653], [6.842, 2.159, 11.773], [3.659, 11.978, 14.119], [10.51, 4.349, 10.692], [8.217, 5.812, 9.81], [11.11, 12.22, 7.756], [9.686, 5.731, 3.558], [5.717, 5.268, 9.702], [14.133, 1.436, 8.56], [8.788, 5.157, 5.873], [10.733, 7.534, 13.537], [10.821, 0.745, 11.835], [8.356, 6.36, 13.801], [6.9, 11.628, 0.827]], "In": [[5.766, 7.089, 13.533], [3.272, 2.128, 0.36], [10.271, 2.975, 1.451], [2.955, 7.776, 11.042], [13.974, 9.562, 8.463], [4.788, 12.638, 7.61], [1.346, 6.065, 0.695], [10.478, 8.576, 6.198], [7.359, 11.009, 5.482], [2.266, 9.233, 2.586], [8.877, 13.125, 8.903], [3.864, 12.531, 3.784], [3.89, 5.904, 3.848], [10.45, 12.544, 1.936], [9.833, 9.998, 10.928], [6.002, 9.713, 10.389], [0.32, 12.371, 1.614]], "Sb": [[11.756, 3.132, 12.838], [12.874, 3.717, 8.69], [6.664, 0.874, 2.323], [11.249, 0.811, 3.146], [0.068, 3.555, 11.316], [4.506, 6.285, 7.493], [9.502, 13.196, 13.485], [1.495, 3.807, 7.846], [12.095, 4.828, 2.736], [1.31, 0.649, 4.75], [13.449, 13.813, 6.636]], "Se": [[12.206, 13.601, 10.253], [0.065, 7.696, 2.349], [4.706, 10.827, 5.736], [4.307, 5.555, 11.703], [2.845, 13.909, 1.535], [7.893, 8.914, 7.164], [11.395, 6.791, 11.095], [5.615, 2.829, 9.501], [6.372, 7.293, 3.906], [7.214, 13.323, 6.939], [4.346, 12.073, 10.113], [10.235, 11.345, 5.574], [12.144, 5.734, 0.148], [12.304, 10.781, 2.36], [5.286, 0.457, 4.61], [4.184, 8.629, 8.808], [13.155, 9.061, 5.823], [7.787, 11.637, 10.875], [3.229, 0.567, 7.247], [5.043, 4.103, 5.346], [13.819, 0.753, 2.624], [8.278, 4.538, 12.047], [8.433, 2.138, 3.773], [11.449, 10.702, 12.876], [8.259, 4.948, 1.671], [13.766, 13.761, 13.557], [8.521, 1.441, 0.086], [1.517, 4.523, 3.547], [1.646, 10.484, 0.273], [8.034, 8.018, 11.01], [1.427, 11.452, 3.952], [5.032, 3.244, 1.896], [9.976, 1.691, 7.176], [1.494, 11.322, 7.54], [0.714, 7.154, 9.183], [12.527, 3.648, 5.37], [7.968, 9.418, 0.986], [8.907, 1.256, 10.354], [0.825, 7.661, 12.73], [7.944, 12.539, 2.94], [4.266, 1.032, 12.389], [4.614, 9.297, 12.624], [10.61, 6.106, 7.072], [4.751, 10.799, 1.984], [2.646, 7.926, 4.969], [0.659, 10.828, 11.025], [11.307, 9.898, 8.768], [3.786, 6.937, 1.357], [1.126, 3.568, 0.097], [10.068, 8.131, 3.505]]}}, "structure_relaxed_by_dft": {"cubic_cell_side_angstrom": 14.194, "positions_angstrom": {"Ge": [[7.793, 9.159, 3.397], [13.84, 6.24, 11.276], [12.775, 11.401, 4.809], [7.898, 2.635, 6.253], [3.806, 2.489, 3.885], [6.957, 6.871, 6.297], [0.784, 3.203, 5.391], [2.162, 0.741, 9.465], [13.093, 12.237, 12.022], [1.951, 12.401, 9.614], [3.402, 2.592, 10.804], [0.467, 6.77, 4.694], [11.752, 1.385, 5.635], [6.921, 2.165, 11.858], [3.64, 12.013, 14.141], [10.547, 4.319, 10.742], [8.167, 5.856, 9.922], [11.184, 12.118, 7.848], [9.684, 5.713, 3.616], [5.703, 5.299, 9.771], [0.109, 1.601, 8.437], [8.806, 5.136, 5.954], [10.739, 7.584, 13.522], [10.84, 0.701, 11.865], [8.381, 6.389, 13.915], [6.939, 11.669, 0.867]], "In": [[5.785, 7.197, 13.598], [3.34, 2.165, 0.339], [10.591, 3.028, 1.418], [2.912, 7.821, 11.074], [13.954, 9.608, 8.499], [4.806, 12.717, 7.592], [1.308, 6.068, 0.699], [10.473, 8.581, 6.2], [7.415, 11.124, 5.424], [2.307, 9.227, 2.568], [8.936, 13.07, 8.938], [3.837, 12.659, 3.755], [3.921, 5.962, 3.888], [10.518, 12.598, 1.922], [9.822, 9.956, 11.051], [5.963, 9.808, 10.433], [0.3, 12.4, 1.652]], "Sb": [[11.842, 3.075, 12.806], [12.802, 3.747, 8.707], [6.74, 0.96, 2.377], [11.353, 0.804, 3.117], [0.069, 3.55, 11.265], [4.523, 6.309, 7.541], [9.454, 13.324, 13.591], [1.425, 3.961, 7.839], [12.169, 4.978, 2.85], [1.328, 0.647, 4.805], [13.559, 13.935, 6.655]], "Se": [[12.25, 13.655, 10.305], [0.071, 7.729, 2.385], [4.748, 10.918, 5.681], [4.265, 5.592, 11.75], [2.848, 13.989, 1.49], [7.861, 8.943, 7.161], [11.414, 6.73, 11.108], [5.695, 2.866, 9.568], [6.477, 7.131, 3.902], [7.247, 13.438, 6.985], [4.351, 12.136, 10.114], [10.236, 11.303, 5.61], [12.138, 5.864, 0.229], [12.338, 10.791, 2.365], [5.285, 0.52, 4.604], [4.209, 8.645, 8.814], [13.175, 9.102, 5.854], [7.802, 11.654, 10.975], [3.276, 0.637, 7.293], [5.018, 4.075, 5.386], [13.919, 0.772, 2.604], [8.351, 4.573, 12.14], [8.492, 2.216, 3.839], [11.553, 10.626, 12.914], [8.386, 4.883, 1.678], [13.844, 13.749, 13.598], [8.647, 1.552, 0.128], [1.543, 4.59, 3.555], [1.65, 10.505, 0.285], [7.942, 8.039, 11.142], [1.438, 11.467, 3.95], [5.152, 3.293, 1.85], [10.052, 1.654, 7.203], [1.493, 11.318, 7.548], [0.734, 7.198, 9.279], [12.594, 3.655, 5.382], [7.928, 9.399, 0.97], [8.941, 1.201, 10.382], [0.781, 7.72, 12.819], [8.012, 12.594, 2.991], [4.342, 0.999, 12.431], [4.531, 9.375, 12.645], [10.677, 6.117, 7.083], [4.774, 10.903, 1.978], [2.717, 8.028, 5.006], [0.631, 10.876, 11.007], [11.267, 9.778, 8.857], [3.752, 6.963, 1.356], [1.148, 3.564, 0.04], [10.072, 8.122, 3.493]]}}, "run_times": ["melt and quench on a learned NEP in LAMMPS, and an anneal on PET-MAD-S 1.6, 6 runs (96 to 104 atoms): 774 to 1,255 s each on 4 vCPUs (AMD EPYC, Intel Xeon).", "r²SCAN+rVV10 relaxation in VASP, 6 runs (96 to 104 atoms): 270 to 1,369 s each on 16 vCPUs (AMD EPYC, Intel Xeon).", "r²SCAN response to a field in VASP, 4 runs (96 to 104 atoms): 1,604 to 2,957 s each on 16 vCPUs (AMD EPYC, Intel Xeon).", "r²SCAN+rVV10 force constants in VASP, 4 runs (96 to 104 atoms): 416 to 665 s each on 16 vCPUs (AMD EPYC, Intel Xeon).", "r²SCAN+rVV10 elastic constants in VASP, 6 runs (96 to 104 atoms): 546 to 1,120 s each on 16 vCPUs (AMD EPYC, Intel Xeon).", "HSE06 levels in VASP, 4 runs (96 to 104 atoms): 100 to 249 s each on 16 vCPUs (AMD EPYC, Intel Xeon).", "r²SCAN optical spectrum in VASP, 4 runs (96 to 104 atoms): 271 to 400 s each on 16 vCPUs (AMD EPYC, Intel Xeon)."]}